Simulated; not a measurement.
{"formula": "Hg2WO4", "space_group": "C2/c", "property": "relaxed structure and formation energy", "method": {"name": "r²SCAN+rVV10", "program": "our DFT code", "known_error": "On layered crystals in our tests, it missed measured formation enthalpies by 0.08 eV per atom and volumes by 1.9% on average. Its competing phases and elements may have used any of our builds. Put on one zero, their energies agreed within 0.13 meV per atom in nine of ten, but about one magnetic run in fifty ended in another state."}, "notes": ["A learned potential took the relaxation's first steps, and DFT finished it. No distortion of lower symmetry was looked for, except any that an order of spins or orbitals brings, so the crystal may be unstable against one.", "The values with spin–orbit coupling rest on a further run, with no atom moved. All the others leave it out. In our tests on six compounds, our DFT code and VASP differed by 0.01 eV per atom on average in the coupling's effect on the formation energy.", "The hull is built from a list of measured and predicted phases of these elements, in the same method. Most of those were relaxed by a learned potential and then loosely by DFT, which in a few left the potential's cell as it was.", "In our tests the cohesive energies of 22 transition metals missed by 0.4 eV per atom on average, and a compound carries its elements' errors in proportion.", "A label such as O1 counts that element's sites, in the structure's order.", "The formation energy is relative to solid Hg, bcc W and O₂ molecules.", "The gap in r²SCAN+rVV10 is typically 20 to 30% too narrow, by our tests."], "structure": {"cell": {"a": 8.705, "b": 11.452, "c": 4.907, "beta": 114.24}, "sites": [["Hg", "8f", 0.1392, 0.1091, 0.4813], ["W", "4e", 0, 0.5991, 0.25], ["O", "8f", 0.1323, 0.4505, 0.1494], ["O", "8f", 0.1452, 0.3048, 0.7028]], "relaxed_in": "r²SCAN+rVV10", "before_relaxation": {"source": "a calculated one from the Materials Project", "space_group": "C2/c", "cell": {"a": 8.788, "b": 11.622, "c": 4.948, "beta": 114.51}, "sites": [["Hg", "8f", 0.1408, 0.111, 0.4794], ["W", "4e", 0, 0.5978, 0.25], ["O", "8f", 0.1323, 0.4513, 0.1495], ["O", "8f", 0.1439, 0.3066, 0.7022]]}}, "values": {"formation_energy_eV_per_atom": -1.515, "energy_above_hull_meV_per_atom": 0, "cohesive_energy_eV_per_atom": 4.55, "band_gap_eV": 2.01, "gap_is_direct": false, "least_direct_gap_eV": 2.16, "density_g_per_cm3": 9.67, "volume_Å3_per_atom": 15.93, "magnetic_order": "none", "formation_energy_with_spin_orbit_eV_per_atom": -1.502, "band_gap_with_spin_orbit_eV": 2.0, "least_direct_gap_with_spin_orbit_eV": 2.12, "dimensions_of_bonding": 3, "is_polar": false, "nearest_neighbours_Å": {"W–O": 1.76, "Hg–O": 2.18}, "neighbours": {"Hg": "3 O (1 at 2.18, 1 at 2.48 and 1 at 2.59 Å) and 1 Hg at 2.55 Å [HgO₃, with angles of 82, 85 and 94°; 1 more O at 2.95 Å]", "W": "6 O (2 at 1.76, 2 at 1.91 and 2 at 2.22 Å) [WO₆ octahedron, uneven bonds, angles 72 to 103°]", "O1": "2 W at 1.91 and 2.22 Å and 1 Hg at 2.18 Å", "O2": "1 W at 1.76 Å and 2 Hg at 2.48 and 2.59 Å"}, "shortest_distances_of_other_pairs_Å": {"W–W": 3.34, "Hg–W": 3.73}, "lowest_mixture_of_other_formulas": [{"formula": "HgWO4", "space_group": "C2/c", "share_of_atoms": 0.857, "formation_energy_eV_per_atom": -1.74, "structure_is_from": "the Materials Project"}, {"formula": "Hg", "share_of_atoms": 0.143}], "energy_above_that_mixture_meV_per_atom": -24}, "measured": ["Measured on Hg2WO4 (phase not stated): formation enthalpy -958 kJ/mol, or -1.42 eV/atom (298 K).", "Measured on Hg2WO4 (phase not stated): formation enthalpy -958 kJ/mol (298 K).", "Measured on Hg2WO4 (phase not stated): formation enthalpy -1.42 eV/atom (298 K)."], "notes_on_the_results": {"notes": ["Through its 3 O, Hg shares an edge with 1 Hg, and corners with 4 W. Through its 6 O, W shares edges with 2 W, and corners with 8 Hg.", "Another structure of this formula, one built by analogy with a form of Hg₂MoO₄, in space group P2_1/c, lies 49 meV per atom above the crystal.", "The relaxed crystal is itself among the listed phases, one from the Materials Project, and the Materials Project or the COD lists a sample in its space group.", "No moments survive from a start with parallel spins.", "The band gap is indirect, from a point near k = (0.4, 0, −0.29) to a point near k = (0.79, 0, −0.46). At their nearest, the two edges' k-points lie 0.30 Å⁻¹ apart. The least direct gap lies at a point near k = (0.47, 0.05, −0.33). Here k is in the reciprocal axes of the conventional cell."]}, "run_times": {"relaxation_and_ground_state": ["Our DFT code, r²SCAN+rVV10 single point, 2 runs (14 atoms): 8 s (36 k-points) and 12 s (45 k-points, spin-polarised) on 4 vCPUs (AMD EPYC).", "Our DFT code, r²SCAN+rVV10 relaxation, 2 runs (14 atoms): 10 s (200 k-points, 2 steps) and 12 s (45 k-points, 10 steps) on 16 vCPUs (AMD EPYC).", "Our DFT code, r²SCAN+rVV10 single point with band energies, 3 runs (14 atoms, 45 k-points): from 7 s (bands at 58 k-points) to 9 s (bands at 95 k-points) on 16 vCPUs (AMD EPYC), summing to 23 s.", "Our DFT code, r²SCAN+rVV10+SOC single point with band energies (14 atoms, 36 k-points, bands at 15 k-points): 12 s on 16 vCPUs (AMD EPYC).", "Together these used 17 vCPU-minutes."]}}